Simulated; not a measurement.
{"formula": "Hf2FeCoIr2Al2", "space_group": "P-4m2", "property": "plasma frequency and Fermi velocity", "method": {"name": "r²SCAN", "program": "The DFT code and BoltzTraP2 26.3.1", "known_error": "In our tests on 28 metals, its plasma frequencies missed the measured ones by 13% in the median and were mostly too high, most of all in the magnets Fe and FeSn, at 1.7 and 2.6 times the measured."}, "notes": ["BoltzTraP2 interpolated the bands from 100 irreducible k-points. The sums over the Fermi surface are at 300 K, without spin–orbit coupling. The plasma frequency is Drude's, unscreened. All electrons are taken to have one mean free path λ, which isn't calculated. Correlations that make electrons heavier are left out.", "These are the figures of the magnetic order that is given, and can change much with that order.", "The remaining notes are on the crystal's structure and ground state.", "r²SCAN puts the magnetic metals Cr, Fe and Co too low in energy beside many of their compounds, so one that has been made can seem unstable, most of all where that element is among its competing phases.", "r²SCAN can give a metal moments that are too large, or that the real one lacks, and can choose the wrong order."], "structure": {"cell": {"a": 4.361, "c": 6.171}, "sites": [["Hf", "2g", 0, 0.5, 0.2498], ["Fe", "1a", 0, 0, 0], ["Co", "1c", 0.5, 0.5, 0.5], ["Ir", "1b", 0.5, 0.5, 0], ["Ir", "1d", 0, 0, 0.5], ["Al", "2g", 0, 0.5, 0.7498]], "relaxed_in": "r²SCAN", "starting_structure": "a calculated one from the Open Quantum Materials Database"}, "values": {"plasma_frequency_eV": 2.46, "rms_fermi_velocity_1e5_m_per_s": 5.05, "resistivity_times_mean_free_path_1e-16_ohm_m2": 42.2, "lowest_plasma_frequency_eV": 2.46, "highest_plasma_frequency_eV": 2.47, "resistivity_times_mean_free_path_along_best_axis_1e-16_ohm_m2": 42.1, "resistivity_times_mean_free_path_along_worst_axis_1e-16_ohm_m2": 42.3}, "ground_state": {"method": "r²SCAN", "program": "dft", "energy_above_hull_meV_per_atom": 30, "magnetic_order": "antiferromagnetic"}, "notes_on_the_results": {"notes": ["The plasma frequency is 2.46 eV in the ab plane and 2.47 along c, with a root mean square of 2.46. On their own k-mesh, these sums have 0.13 states per eV and atom at the Fermi level.", "The resistivity times λ is 42.1 × 10⁻¹⁶ Ω m² in the ab plane and 42.3 along c, with a harmonic mean of 42.2."]}, "run_times": {"this_property": ["r²SCAN single point with band energies, 3 runs (16 atoms, 360 k-points, spin-polarised): from 39 s (bands at 45 k-points) to 2.3 min (bands at 320 k-points) on 16 vCPUs (AMD EPYC), summing to 3.9 min.", "BoltzTraP2, band interpolation and Boltzmann transport, 2 runs (16 atoms, 12 bands): 4 s (100 irreducible k-points) and 5 s (45 irreducible k-points) on 4 vCPUs (AMD EPYC).", "Together these used 62 vCPU-minutes."]}}